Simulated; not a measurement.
{"formula": "CsGdTe2", "space_group": "R-3m", "property": "Bader charges", "method": {"name": "r²SCAN+rVV10, with Bader's analysis of the density", "program": "our DFT code", "known_error": "In our tests on over 100 crystals, our DFT code's and VASP's mean charges of an element differed by 0.01 e in the median, and by about 0.3 e at most, in perchlorates, where our DFT code's match a calculation with all the electrons."}, "notes": ["A Bader charge is not an oxidation state: in a salt it's usually smaller, and in an alloy it also counts how the atoms share the space.", "Our own script averages the atoms' charges, and gives any maximum of the density on a bond between two like atoms of a non-metal or metalloid to those atoms.", "The values leave out spin–orbit coupling.", "The remaining notes are on the crystal's structure and ground state.", "The gap in r²SCAN+rVV10 is typically 20 to 30% too narrow, by our tests.", "With spin–orbit coupling a gap in r²SCAN+rVV10 is usually too narrow, so it needn't be nearer the real one than the gap without.", "r²SCAN+rVV10 can choose the wrong magnetic order, or give one to a crystal that really has none."], "values": {"mean_charges_e": {"Cs": 0.76, "Gd": 1.78, "Te": -1.27}, "mean_basin_volumes_Å3": {"Cs": 40.1, "Gd": 19.2, "Te": 49.4}}, "structure": {"cell": {"a": 4.541, "c": 26.573}, "sites": [["Cs", "3a", 0, 0, 0], ["Gd", "3b", 0, 0, 0.5], ["Te", "6c", 0, 0, 0.2309]], "relaxed_in": "r²SCAN+rVV10", "starting_structure": "a calculated one from the Alexandria database"}, "ground_state": {"method": "r²SCAN+rVV10", "program": "our DFT code", "energy_above_hull_meV_per_atom": 0, "magnetic_order": "antiferromagnetic"}, "run_times": {"this_property": ["Our DFT code, r²SCAN+rVV10 single point with Bader charges (8 atoms, 128 k-points, spin-polarised): 47 s on 16 vCPUs (Intel Xeon)."]}}